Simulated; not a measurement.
{"material": "amorphous Hf₈₇Zr₁₃ oxide", "nominal_atomic_percent": {"Hf": 29.0, "O": 66.67, "Zr": 4.33}, "how_its_cells_were_made": "The learned potential PET-MAD-S 1.6 cooled 6 melts of about 100 atoms (starting temperature 4300 to 4500 K) at 95 to 290 K/ps, with its pressure corrected to DFT's, to 45% of their starting temperature, and then to 300 K in a few ps. VASP, in r²SCAN+rVV10 without spin, then relaxed each glass's atoms and volume at 0 K. Springs kept the hot anions from pairing. So fast a quench leaves more disorder than a real glass has, and the composition may really crystallise or unmix.", "cell": "Number 6 of 6. One cell's values scatter about the glass's.", "atoms_in_the_cell": {"Hf": 29, "O": 66, "Zr": 4}, "structure": {"method": "A learned potential's quench, last relaxed in r²SCAN+rVV10 by our DFT code.", "cubic_cell_side_angstrom": 10.646, "positions_angstrom": {"Hf": [[0.92, 2.0, 3.89], [4.18, 3.12, 3.17], [7.22, 4.94, 1.23], [9.6, 0.19, 9.38], [3.96, 2.64, 6.3], [8.81, 8.42, 7.03], [5.65, 6.09, 3.79], [10.04, 4.94, 5.85], [9.19, 7.38, 0.17], [3.13, 6.58, 2.26], [8.49, 8.0, 3.63], [7.3, 3.0, 4.2], [6.61, 8.89, 9.46], [3.55, 9.56, 3.89], [4.88, 6.39, 10.26], [10.41, 4.82, 2.65], [1.23, 3.06, 8.41], [0.43, 9.53, 2.66], [2.16, 8.63, 9.72], [1.93, 0.83, 0.76], [9.15, 1.94, 1.53], [4.0, 3.24, 10.38], [6.59, 5.68, 6.84], [3.04, 5.54, 7.18], [4.76, 8.28, 7.05], [9.27, 1.82, 6.68], [4.03, 0.49, 8.75], [1.63, 5.6, 10.32], [6.6, 10.49, 4.55]], "O": [[2.85, 2.33, 4.45], [10.12, 0.66, 2.9], [7.61, 1.25, 5.52], [5.72, 7.07, 5.53], [4.88, 2.39, 8.22], [8.73, 8.83, 9.28], [3.29, 10.29, 10.45], [9.19, 5.61, 1.04], [1.15, 9.54, 0.81], [2.92, 4.36, 9.01], [0.23, 1.35, 8.13], [7.94, 3.21, 0.27], [4.91, 9.72, 5.47], [9.48, 8.39, 1.83], [5.75, 10.23, 8.2], [4.95, 6.14, 8.04], [8.59, 3.75, 2.65], [5.43, 1.57, 10.54], [5.35, 2.33, 4.71], [10.21, 3.62, 7.36], [4.59, 4.53, 6.26], [5.74, 4.39, 10.27], [3.18, 7.32, 6.11], [7.23, 4.05, 7.79], [2.84, 1.11, 7.17], [1.27, 5.79, 1.77], [10.02, 6.24, 4.1], [8.3, 1.55, 8.52], [0.24, 8.35, 6.83], [3.39, 4.95, 0.68], [6.01, 3.92, 2.63], [6.86, 7.83, 7.66], [0.71, 9.79, 8.96], [2.06, 0.28, 2.84], [8.18, 0.42, 0.36], [4.97, 0.15, 3.04], [2.54, 1.91, 9.72], [3.14, 7.42, 0.48], [2.26, 3.64, 6.76], [7.79, 8.95, 5.38], [10.25, 8.76, 4.33], [8.96, 3.29, 5.25], [7.41, 1.45, 2.78], [8.7, 6.35, 6.58], [2.42, 6.76, 8.78], [0.46, 4.16, 9.86], [1.95, 8.09, 3.22], [7.12, 6.79, 10.37], [0.37, 2.89, 2.05], [2.07, 9.62, 5.29], [0.37, 7.25, 10.16], [3.76, 5.06, 3.54], [4.41, 7.81, 3.38], [9.38, 10.35, 7.21], [5.31, 6.24, 1.6], [3.05, 9.41, 7.93], [10.64, 1.25, 0.15], [6.05, 9.23, 0.63], [0.27, 1.18, 5.58], [3.36, 2.34, 1.52], [0.57, 3.95, 4.34], [1.12, 5.87, 6.29], [4.76, 8.16, 9.28], [7.45, 6.43, 2.91], [7.31, 9.49, 2.98], [6.81, 4.83, 4.98]], "Zr": [[6.3, 0.3, 1.41], [6.86, 2.77, 9.2], [1.13, 10.37, 7.0], [1.2, 7.62, 5.25]]}}, "density": {"method": "The volume that VASP's r²SCAN+rVV10 gave after the learned potential's quench.", "known_error": "It was 4% from the measured density (root mean square) in 45 oxide glasses and dense films.", "g_per_cm3": 9.08}, "thermal_conductivity": {"method": "Calculated by the harmonic theory of Allen and Feldman, in r²SCAN+rVV10 without spin, by our plane-wave PAW DFT code. That relaxed the cell's atoms again at its volume, to 0.003 eV/Å, and found its force constants by perturbation theory, at 500 eV and Γ. They were interpolated to 4×4×4 wavevectors, with the long-ranged forces of the Born charges. A mode's diffusivity sums its couplings to the others by the heat flux, and we gave that sum's delta function a Gaussian's standard deviation of 1.2 meV, which is four spacings of the lower half of the modes. The modes have Bose–Einstein statistics, and the structure is frozen at every temperature. Anharmonicity, the long free paths of sound waves, any electrons' heat and a film's interfaces are left out.", "known_error": "It usually reads low, and it failed its check on films. For about 55 bulk oxide glasses at room temperature, it gave a median 0.8 of the measured value, and 0.65 to 1.1 for eight in ten. About a quarter of those were measured as diffusivities, which we multiplied by our own heat capacities. For 19 oxide and nitride films the median was 0.8 too, but that range was 0.5 to 1.6, and it predicted the changes between one laboratory's films no better than assuming none. In–Zn and In–Ga–Zn oxides read 0.45 to 0.75, and no oxide of Hf or Zr could be checked. Other temperatures are nearly unchecked, and the cold values can be much lower still, as Si₃N₄'s was at 100 K.", "at_300_k_w_per_m_k": 0.858, "along_x_y_and_z_at_300_k_w_per_m_k": [0.85, 0.882, 0.842], "by_temperature_w_per_m_k": {"100 K": 0.411, "150 K": 0.574, "200 K": 0.699, "250 K": 0.792, "300 K": 0.858, "400 K": 0.941, "500 K": 0.987, "600 K": 1.02}}, "dielectric_response": {"method": "Perturbation theory in r²SCAN+rVV10 by our DFT code, on a shifted 2×2×2 mesh, with the ions' part from the harmonic modes at Γ. One soft mode can dominate that part in a cell.", "known_error": "These weren't themselves checked against measurements. In 356 oxide cells both constants were a median 2% above those of a method in VASP, whose static constant erred by about 25% against measured oxides. That one was 1.6 to 1.8 times too high for five of nine films with much La or Zr, and only 0.4 to 0.6 of the four highest measured constants, those of Nb₂O₅, SrTa₂O₆, LaLuO₃ and a bismuth borate.", "electronic_dielectric_constant": 4.47, "static_dielectric_constant": 19.2, "mean_born_charges_e": {"Hf": 4.99, "O": -2.51, "Zr": 5.19}}, "notes_on_the_results": {"remarks": ["1 of the 6 melts showed Bragg peaks at first, and ended amorphous only when cooled again, faster."]}, "run_times": ["r²SCAN+rVV10 relaxation, perturbation theory with a field and Allen–Feldman sums in our DFT code (99 atoms): 796 s on 16 vCPUs (AMD EPYC)."]}